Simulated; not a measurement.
{"formula": "Ti3Ru4Zn", "space_group": "R-3m", "property": "Mössbauer parameters", "of": {"nucleus": "99Ru"}, "method": {"name": "r²SCAN", "program": "dft", "known_error": "In our tests its isomer shifts missed 11 measured ones by 0.06 mm/s on average, of a range of 1.9."}, "notes": ["The parameters are for atoms at rest. Velocities are for the γ ray of 89.4 keV. The coupling is eQVzz, for the excited level's tabulated quadrupole moment Q of +231 mb (Stone, IAEA, INDC(NDS)-0833, 2021). A site's number counts its element's sites in the structure's order.", "The isomer shift is against Ru metal, from the density at the nucleus by a straight line that is fitted to the measured shifts of 11 sites. Four of those are complex ions, which we calculated in salts of our own choice. We haven't compared this nucleus's calculated couplings with measured ones."], "values": {"sites": {"Ru1": {"isomer_shift_mm_per_s": -0.17, "quadrupole_coupling_mm_per_s": 0.71, "Vzz_1e21_V_per_m2": 9.12, "asymmetry": 0, "Vzz_axis": "along c (towards a neighbouring Ti)"}, "Ru2": {"isomer_shift_mm_per_s": -0.08, "quadrupole_coupling_mm_per_s": -0.12, "Vzz_1e21_V_per_m2": -1.6, "asymmetry": 0, "Vzz_axis": "along c (along its bonds to Ti and Zn)"}}, "mean_isomer_shift_mm_per_s": -0.12}, "structure": {"cell": {"a": 4.319, "c": 20.926}, "sites": [["Ti", "3a", 0, 0, 0], ["Ti", "6c", 0, 0, 0.2447], ["Ru", "6c", 0, 0, 0.1216], ["Ru", "6c", 0, 0, 0.3742], ["Zn", "3b", 0, 0, 0.5]], "relaxed_in": "r²SCAN", "starting_structure": "a guess, made by putting other elements into another crystal's structure, and relaxing or resizing it with learned potentials"}, "ground_state": {"method": "r²SCAN", "program": "dft", "energy_above_hull_meV_per_atom": 4, "magnetic_order": "none"}, "notes_on_the_results": {"notes": ["By Löwdin's projections, Ru1's d orbitals hold 7.59 electrons, and dxy + dx²−y² − (dxz + dyz)/2 − dz² is +0.09, with z along the axis of Vzz; Ru2's d orbitals hold 7.48 electrons, and dxy + dx²−y² − (dxz + dyz)/2 − dz² is −0.02, with z along the axis of Vzz. These counts move charge from anions to cations, so they compare only between sites with like neighbours, and to about 0.03 electron. A positive imbalance makes Vzz more positive, but uneven p orbitals, which aren't counted, often outweigh it."]}, "run_times": {"this_property": ["r²SCAN single point with electric field gradients (8 atoms, 4,000 k-points): 19 s on 16 vCPUs (AMD EPYC).", "r²SCAN single point with electric field gradients (8 atoms, 1,728 k-points): 29 s on 4 vCPUs (AMD EPYC).", "r²SCAN single point (8 atoms, 864 k-points): 19 s on 4 vCPUs (AMD EPYC).", "Together these used 8.3 vCPU-minutes."]}}